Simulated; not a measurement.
{"formula": "TiZn15", "space_group": "P-6m2", "property": "relaxed structure and formation energy", "method": {"name": "r²SCAN", "program": "dft", "known_error": "On alloys and other crystals with few anions or none in our tests, it missed measured formation enthalpies by 0.05 eV per atom and volumes by 1.5% on average. Its competing phases and elements may have used any of our builds. Put on one zero, their energies agreed within 0.13 meV per atom in nine of ten, but about one magnetic run in fifty ended in another state."}, "notes": ["A learned potential took the relaxation's first steps, and DFT finished it. No distortion of lower symmetry was looked for, except any that an order of spins or orbitals brings, so the crystal may be unstable against one.", "The hull is built from a list of measured and predicted phases of these elements, in the same method. Most of those were relaxed by a learned potential and then loosely by DFT, which in a few left the potential's cell as it was.", "In our tests the cohesive energies of 22 transition metals missed by 0.4 eV per atom on average, and a compound carries its elements' errors in proportion.", "The states at the Fermi level are averaged over about 0.1 eV.", "A label such as Zn1 counts that element's sites, in the structure's order.", "The formation energy is relative to ω-Ti (lower in r²SCAN than its usual form) and hcp Zn.", "Our list of phases has no other structure of this formula, so none was compared."], "values": {"formation_energy_eV_per_atom": -0.028, "energy_above_hull_meV_per_atom": 44, "cohesive_energy_eV_per_atom": 1.7, "band_gap_eV": 0.0, "states_at_fermi_level_per_eV_per_atom": 0.31, "unenhanced_sommerfeld_coefficient_mJ_per_K2_per_mol_of_atoms": 0.72, "density_g_per_cm3": 7.43, "volume_Å3_per_atom": 14.38, "magnetic_order": "none", "dimensions_of_bonding": 3, "is_polar": false, "nearest_neighbours_Å": {"Zn–Zn": 2.65, "Ti–Zn": 2.69}, "neighbours": {"Ti": "12 Zn (6 at 2.69 and 6 at 2.78 Å) [anticuboctahedron]", "Zn1": "12 Zn (6 at 2.65 and 6 at 2.78 Å) [anticuboctahedron]", "Zn2": "12 Zn (3 at 2.66, 3 at 2.71 and 6 at 2.78 Å) [anticuboctahedron]", "Zn3": "10 Zn at 2.66 to 2.86 Å and 2 Ti at 2.78 Å [anticuboctahedron]", "Zn4": "12 Zn at 2.67 to 2.82 Å [anticuboctahedron]", "Zn5": "11 Zn at 2.65 to 2.80 Å and 1 Ti at 2.69 Å [anticuboctahedron]"}, "lowest_mixture_of_other_formulas": [{"formula": "TiZn16", "space_group": "Cmcm", "share_of_atoms": 0.933, "formation_energy_eV_per_atom": -0.068, "structure_is_from": "the Materials Project"}, {"formula": "Ti5Zn39", "space_group": "C2/m", "share_of_atoms": 0.067, "formation_energy_eV_per_atom": -0.119, "structure_is_by_analogy": true}], "energy_above_that_mixture_meV_per_atom": 44}, "structure": {"cell": {"a": 5.565, "c": 8.575}, "sites": [["Ti", "1a", 0, 0, 0], ["Zn", "1b", 0, 0, 0.5], ["Zn", "2h", "1/3", "2/3", 0.2435], ["Zn", "3j", 0.5049, 0.4951, 0], ["Zn", "3k", 0.4979, 0.5021, 0.5], ["Zn", "6n", 0.8344, 0.1656, 0.2531]], "relaxed_in": "r²SCAN", "before_relaxation": {"source": "a calculated one from the Alexandria database", "space_group": "P-6m2", "cell": {"a": 5.653, "c": 8.729}, "sites": [["Ti", "1a", 0, 0, 0], ["Zn", "1b", 0, 0, 0.5], ["Zn", "2h", "1/3", "2/3", 0.2444], ["Zn", "3j", 0.5039, 0.4961, 0], ["Zn", "3k", 0.4987, 0.5013, 0.5], ["Zn", "6n", 0.8351, 0.1649, 0.2514]]}}, "notes_on_the_results": {"notes": ["The relaxed crystal is itself among the listed phases, one from Alexandria.", "No lower state came from starting with parallel or opposed spins."]}, "run_times": {"relaxation_and_ground_state": ["The learned potential PET-MAD, first guess at the structure, which DFT may not use (16 atoms): 13 s on 4 vCPUs (AMD EPYC).", "r²SCAN single point, 6 runs (16 atoms): from 15 s (196 k-points, light settings) to 31 s (196 k-points, spin-polarised, light settings) on 4 vCPUs (AMD EPYC), summing to 2.5 min.", "r²SCAN single point, 4 runs: from 19 s (32 atoms, 98 k-points, spin-polarised, light settings) to 34 s (32 atoms, 96 k-points, spin-polarised, light settings) on 16 vCPUs (AMD EPYC), summing to 1.8 min.", "r²SCAN relaxation, 2 runs (16 atoms, 5 steps): 12 s (245 k-points) and 39 s (1,152 k-points) on 16 vCPUs (AMD EPYC).", "r²SCAN single point with band energies (16 atoms, 245 k-points, bands at 95 k-points): 19 s on 16 vCPUs (AMD EPYC).", "Together these used 59 vCPU-minutes."]}}